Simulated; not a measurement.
{"formula": "Np2O5", "space_group": "C2/c", "property": "relaxed structure and formation energy", "method": {"name": "r²SCAN", "program": "dft", "known_error": "On compounds of Pa to Cm in our tests, with or without rVV10, it missed over 50 measured formation enthalpies by 0.07 to 0.08 eV per atom and 147 volumes by 2.2% on average."}, "notes": ["The values with spin–orbit coupling rest on a further run, with no atom moved and the spins started along c. All the others leave it out. With Pa to Cm we haven't tested the coupling's effect on the formation energy against measurement, and it can differ much between functionals and between programs.", "The hull is built from a list of measured and predicted phases of these elements, in the same method. Most of those were relaxed by a learned potential and then loosely by DFT, which in a few left the potential's cell as it was.", "In our tests the cohesive energies of Th to Cm missed by up to 1 eV per atom.", "A label such as Np1 counts that element's sites, in the structure's order.", "The formation energy is relative to α-Np and O₂ molecules.", "Our list of phases has no other structure of this formula, so none was compared.", "A partly filled 5f shell has several states in r²SCAN, and a calculation can end in one that is up to 0.1 eV per atom above the lowest, with another gap and another ranking of the magnetic orders.", "The moments on neptunium are the spins alone, without the orbital moment, which opposes the spin and is usually as large or larger. The real moments on neptunium, and their order, may be quite different, or they may vanish.", "Neptunium has no stable isotope, so this crystal is radioactive.", "With spin–orbit coupling a gap in r²SCAN is usually too narrow, so it needn't be nearer the real one than the gap without.", "r²SCAN can choose the wrong magnetic order, or give one to a crystal that really has none."], "caution": "Some of these results are doubtful; see the notes after them.", "structure": {"cell": {"a": 9.348, "b": 6.625, "c": 8.14, "beta": 116.15}, "sites": [["Np", "4a", 0, 0, 0], ["Np", "4e", 0, 0.459, 0.25], ["O", "4e", 0, 0.1007, 0.25], ["O", "8f", 0.0101, 0.294, 0.9669], ["O", "8f", 0.2226, 0.4639, 0.3558]], "relaxed_in": "r²SCAN", "before_relaxation": {"source": "a measured one from the Crystallography Open Database", "space_group": "P2/c", "cell": {"a": 8.168, "b": 6.584, "c": 9.313, "beta": 116.09}, "sites": [["Np", "2e", 0, 0.2046, 0.25], ["Np", "2f", 0.5, 0.2892, 0.25], ["Np", "4g", 0.2505, 0.2501, 0.752], ["O", "2e", 0, 0.857, 0.25], ["O", "2f", 0.5, 0.66, 0.25], ["O", "4g", 0.098, 0.227, 0.472], ["O", "4g", 0.204, 0.457, 0.232], ["O", "4g", 0.293, 0.044, 0.254], ["O", "4g", 0.375, 0.296, 0.025]]}}, "values": {"formation_energy_eV_per_atom": -3.316, "energy_above_hull_meV_per_atom": 0, "cohesive_energy_eV_per_atom": 6.59, "band_gap_eV": 1.21, "gap_is_direct": false, "least_direct_gap_eV": 1.26, "density_g_per_cm3": 8.13, "volume_Å3_per_atom": 16.16, "magnetic_order": "antiferromagnetic", "kind_of_order_is_decided_in_this_method": true, "net_moment_μB_per_formula_unit": 0.0, "formation_energy_with_spin_orbit_eV_per_atom": -3.346, "band_gap_with_spin_orbit_eV": 1.07, "dimensions_of_bonding": 3, "is_polar": false, "nearest_neighbours_Å": {"Np–O": 1.87}, "neighbours": {"Np1": "6 O (2 at 1.97, 2 at 2.14 and 2 at 2.34 Å) [NpO₆ octahedron, uneven bonds, angles 81 to 99°]", "Np2": "7 O (2 at 1.87 and 5 at 2.37 to 2.59 Å, the nearest two 178° apart) [distorted NpO₇ pentagonal bipyramid]", "O1": "3 Np (2 at 2.14 and 1 at 2.37 Å)", "O2": "3 Np (1 at 1.97, 1 at 2.38 and 1 at 2.59 Å)", "O3": "2 Np at 1.87 and 2.34 Å (175° apart)"}, "shortest_distances_of_other_pairs_Å": {"Np–Np": 3.66}, "lowest_mixture_of_other_formulas": [{"formula": "NpO3", "space_group": "I4/mcm", "share_of_atoms": 0.571, "formation_energy_eV_per_atom": -2.971, "structure_is_by_analogy": true}, {"formula": "NpO2", "space_group": "Fm-3m", "share_of_atoms": 0.429, "formation_energy_eV_per_atom": -3.689, "structure_is_from": "the Materials Project"}], "energy_above_that_mixture_meV_per_atom": -37}, "measured": ["Measured at an unlisted temperature, in space group P2/c: a = 8.168 Å, b = 6.584 Å, c = 9.313 Å and β = 116.09° (Journal of the American Chemical Society, 2007; COD 4109157). The relaxed volume is 0.6% larger. The relaxed crystal is more symmetric than the measured one: its cell's shape differs by strains of up to 0.7%, and its atoms are displaced by up to 0.17 Å. The measured crystal has twice as many atoms in its primitive cell.", "The measured enthalpy of formation is −3.202 eV per atom, at 298 K, taken here to be of the form with space group C2/c (assessed by Smith et al., The Journal of Chemical Thermodynamics, 2016).", "A measured enthalpy of formation is usually for about 298 K, and from the elements in their standard states. It includes zero-point motion and the heat that the compound and its elements take up from 0 K, which a calculated formation energy leaves out.", "Measured on Np2O5 (monoclinic, P21/c): density 8.18 g/cm³.", "Measured: formation enthalpy -2163 kJ/mol (at 298 K).", "Measured: formation enthalpy -2163 kJ/mol, or -3.202 eV per atom (at 298 K)."], "notes_on_the_results": {"notes": ["DFT reaches this structure both by itself and after a learned potential has taken the relaxation's first steps. No distortion of lower symmetry was looked for, except any that an order of spins or orbitals brings, so the crystal may be unstable against one.", "The crystal's relaxation began in space group P2/c with 28 atoms in the primitive cell, and ended within 0.03 Å of the higher symmetry of space group C2/c.", "Through its 6 O, Np1 shares edges with 2 Np, and corners with 6 Np (Np–O–Np 142 to 175°). Through its 7 O, Np2 shares edges with 4 Np, and corners with 4 Np.", "The relaxed crystal is itself among the listed phases, one from the Materials Project, and the Materials Project or the COD lists a sample in its space group.", "Its gap is called direct or indirect in the zone of the magnetic cell, which is 4 times as large as the crystal's primitive cell and folds its bands. r²SCAN puts the filled 5f levels of neptunium too high and the empty ones too low, so the real gap may be much wider than r²SCAN's, as it was by 1.5 to 2 eV in our tests of three dioxides.", "Its band edges weren't searched for again with spin–orbit coupling, so its gap with that may be too wide."]}, "run_times": {"relaxation_and_ground_state": ["The learned potential PET-OMat, first guess at the structure, which DFT may not use (28 atoms): 12 s on 4 vCPUs (Intel Xeon).", "r²SCAN single point, 89 runs (spin-polarised): from 25 s (28 atoms, 24 k-points, light settings) to 16 min (56 atoms, 12 k-points, light settings) on 16 vCPUs, summing to 5.7 h.", "r²SCAN single point (28 atoms, 24 k-points, light settings): 44 s on 4 vCPUs (AMD EPYC).", "r²SCAN single point, 2 runs (spin-polarised): 11 min (28 atoms, 96 k-points) and 25 min (56 atoms, 48 k-points) on 32 vCPUs (AMD EPYC).", "r²SCAN relaxation, 6 runs (28 atoms, spin-polarised): from 72 s (24 k-points, 2 steps) to 50 min (24 k-points, 16 steps) on 16 vCPUs (AMD EPYC), summing to 1.9 h.", "r²SCAN relaxation, 3 runs (56 atoms, spin-polarised): from 42 min (48 k-points, 2 steps) to 95 min (12 k-points, 14 steps) on 32 vCPUs (AMD EPYC), summing to 3.7 h.", "r²SCAN single point, with its SCF unconverged, 2 runs (56 atoms, spin-polarised): 4.7 min (12 k-points, light settings) and 11 min (48 k-points) on 16 vCPUs (AMD EPYC).", "r²SCAN relaxation, with its SCF unconverged, 5 runs (spin-polarised): from 1.9 min (28 atoms, 24 k-points) to 14 min (56 atoms, 48 k-points) on 16 vCPUs (AMD EPYC), summing to 35 min.", "r²SCAN single point with band energies, with its SCF unconverged, 2 runs (56 atoms, 48 k-points, spin-polarised): 16 min (bands at 61 k-points) and 20 min (bands at 36 k-points) on 16 vCPUs (AMD EPYC).", "r²SCAN single point with band energies, 2 runs (56 atoms, 48 k-points, spin-polarised): 19 min (bands at 36 k-points) and 40 min (bands at 61 k-points) on 32 vCPUs.", "r²SCAN single point with band energies (56 atoms, 9 k-points, bands at 13 k-points, spin-polarised): 11 min on 16 vCPUs (AMD EPYC).", "r²SCAN+SOC single point with band energies, with its SCF unconverged, 2 runs (56 atoms, 9 k-points, bands at 13 k-points): 58 to 94 min each on 16 vCPUs (AMD EPYC).", "r²SCAN+SOC single point with band energies (56 atoms, 9 k-points, bands at 13 k-points): 57 min on 32 vCPUs (AMD EPYC).", "Together these used 385 vCPU-hours."]}}